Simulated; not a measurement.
{"property": "adsorption energy", "adsorbate": "SbH3", "adsorbate_name": "antimony trihydride", "adsorbate_formula": "H3Sb", "surface": "bare Cu(111)", "series": ["Adsorption of the hydrides of group 15 on bare Cu(111), changing the element", "Adsorption of compounds of Sb on bare Cu(111), changing the ligands", "Adsorption of the compounds MH3 on bare Cu(111), changing the central atom M", "Adsorption of SbH3 on the metals, nitrides and oxides that meet in selective deposition, changing the surface"], "definition": "The energy of the slab with one adsorbate, less those of the relaxed clean slab and the free adsorbate, so that a negative one means binding. It has no zero-point, thermal or spin–orbit term.", "method": "Plane-wave PAW DFT in our DFT code, with a dipole correction and Gaussian smearing of 0.2 eV, extrapolated to none. r²SCAN+rVV10 relaxed the slabs at a cutoff of 570 eV with a shifted 2×2 mesh, and their energies are single points with a shifted 4×4 mesh. rev-vdW-DF2, vdW-DF2 and RPBE each relaxed the lowest structure and its references again, with no search of its own (so a looser form may be lower in it) and with the slab scaled to its own lattice, at 510 eV (570 for vdW-DF2). VASP 6.6.1 repeated the main single points at 600 eV, from two starts of the spins and with a free moment. Its slabs had real-space projectors, and each of their starts began with a rough run in RPBE. The free adsorbate is in a box, at Γ with 0.01 eV of smearing. Our DFT code's cutoffs are the middle of a smooth edge, and its single points have its search for lower electronic states. The slab's runs have no spin.", "slab": "The slab was cut from the bulk crystal, with 4 atomic layers. The lowest 2 are held at the bulk's places. Its cell has 64 Cu, and one adsorbate on one side, which is 1.14 per nm².", "search": "The learned potential PET-MAD with D3 and another learned potential proposed poses from 208 starts and 48 further moves. DFT took a few steps in 12 trials, and went on to relax 6. The search was for the whole molecule, and didn't look for its reactions, whose products may lie much lower. Starts were put in contact, so a barrier may lie between the gas and a structure here.", "known_errors": "Against 16 measured energies of NH₃ and small organic molecules on Cu, Ag, Au and Pt, r²SCAN+rVV10 failed our check. It missed them by 0.22 eV on average (31% of their mean), always binding too strongly, and changes between like cases by 0.22 eV (42%). The other methods' errors in the energies were 11% in rev-vdW-DF2, 34% in vdW-DF2 and 55% in RPBE (4 cases). None of those adsorbates had Sb. Against the RPA on its own structures, on Cu, Ru, Mo and TiN, r²SCAN+rVV10 bound molecules more strongly by 0.42 eV on average (44%, in 38 cases), and atoms and radicals by 0.45 eV (12%, in 17). rev-vdW-DF2 did so by 21% and 13%. In 70 random cases, two searches that were at least as thorough as this one differed by over 0.05 eV in five (by up to 1.2 eV, or about 50%), and in a sixth only one of them found a minimum with the molecule whole. So a lower structure is missed in a few per cent or more. In 25 cases, 1.3 to 2 times the area moved the energy by 0.02 eV on average (1%), and 0.19 at most. On ten metallic faces two more held layers moved CO's and O's energies by 0.06 eV on average (2%), and by 0.13 at most.", "adsorption_energy_eV": {"r²SCAN+rVV10": -0.87, "rev-vdW-DF2": -0.66, "vdW-DF2": -0.3, "RPBE": -0.19, "r²SCAN+rVV10 in VASP": -0.86}, "agreement": "The 4 functionals agree on the sign. They span 0.68 eV, or 78% of r²SCAN+rVV10's value.", "lower_product_from_another_start": {"about": "So in r²SCAN+rVV10 the whole adsorbate is at best metastable. The barrier to this wasn't calculated and may be high, and other products may lie lower.", "binding": "It is split into H2Sb (bonded to the surface's Cu) and H (bonded to the surface's Cu). Within the adsorbate 1 Sb–H bond opened.", "energy_from_the_same_zero_eV": {"r²SCAN+rVV10": -2.09, "rev-vdW-DF2": -1.64, "vdW-DF2": -0.71, "RPBE": -0.93}}, "in_r²SCAN+rVV10": {"geometry": {"about": "A bond here is a distance within 0.4 Å of the sum of two covalent radii, or 0.3 Å with H.", "binding": "Its Sb is bonded to 1 Cu of the surface.", "bonds_to_the_surface": {"adsorbate Sb (which had bonds to 3 H) to surface Cu": {"ang": [2.5], "bond_index_ICOBI": [0.28]}}, "height_of_its_lowest_Sb_over_the_outermost_Cu_ang": 2.55, "its_most_changed_bonds_free_and_adsorbed_ang": {"Sb–H": [[1.71, 1.703], [1.709, 1.703], [1.709, 1.703]]}, "angles_free_and_adsorbed_deg": {"at its bonded Sb": [[91.0, 91.0, 91.0], [95.9, 96.0, 96.0]]}, "largest_move_in_the_slab_but_for_H_ang": {"Cu": 0.05}, "shortest_distance_to_its_periodic_images_ang": 7.87}, "parts_of_the_energy_eV": {"straining_the_slab": 0.01, "straining_the_adsorbate": 0.04, "joining_the_two_in_those_shapes": -0.92}, "rVV10's_term_within_the_whole_eV": -0.27, "bader_charges_e": {"net_on_the_adsorbate's_atoms": 0.21, "at_its_closest_bonds_before_and_after": {"adsorbate Sb (which had bonds to 3 H)": [0.95, 1.06], "surface Cu": [-0.03, -0.05]}}, "dipole_of_the_free_adsorbate_debye": 0.28, "work_function_clean_and_covered_eV": [4.93, 4.25], "d_band_centre_of_the_clean_site_from_the_fermi_level_eV": {"Cu": -2.6}, "vibrations": {"about": "Harmonic and unscaled. The slab is fixed but for atoms bonded to the adsorbate (unless 6.5 or more times as heavy as their partner), so some modes are partly the slab's. The zero-point change is with all of it fixed. The adsorbed list has only modes with over 12% of their kinetic energy on the adsorbate, so it may lack the Cu–Sb stretching against the surface, in which mostly the slab's lighter atom moves. Modes against the surface are rough, and those under 100 cm⁻¹ aren't listed.", "free_per_cm": [1957, 1956, 1951, 843, 843, 802], "adsorbed_per_cm": [1952, 1951, 1948, 810, 809, 766, 277, 276, 212], "change_of_zero_point_energy_on_adsorption_eV": 0.04}, "other_relaxed_structures": [{"binding": "Its Sb is bonded to 3 Cu of the surface, in a hollow with no atom of the next layer beneath it.", "closest_bonds": ["adsorbate Sb (which had bonds to 3 H) to surface Cu, 2.63 Å", "adsorbate Sb (which had bonds to 3 H) to surface Cu, 2.78 Å"], "energy_from_the_same_zero_eV": -0.86}, {"binding": "Its Sb is bonded to 3 Cu of the surface, in a hollow with an atom of the next layer beneath it.", "closest_bonds": ["adsorbate Sb (which had bonds to 3 H) to surface Cu, 2.65 Å", "adsorbate Sb (which had bonds to 3 H) to surface Cu, 2.75 Å"], "energy_from_the_same_zero_eV": -0.86}, {"binding": "Its Sb is bonded to 2 Cu of the surface; 1 of its H is bonded to 1 Cu of the surface.", "closest_bonds": ["adsorbate Sb (which had bonds to 3 H) to surface Cu, 2.56 Å", "adsorbate Sb (which had bonds to 3 H) to surface Cu, 2.65 Å"], "energy_from_the_same_zero_eV": -0.82}], "structure": {"about": "In Å, from the slab's nearest atom, with z along the outward normal.", "cell_ang": [[10.07, 0.0, 0.0], [-5.035, 8.721, 0.0], [0.0, 0.0, 23.0]], "adsorbate": ["Sb -0.02 0.00 2.50", "H -1.48 -0.10 3.37", "H 0.79 -1.20 3.39", "H 0.61 1.32 3.38"], "nearest_atoms_of_the_slab": ["Cu 0.00 0.00 0.00", "Cu -2.54 0.00 -0.05", "Cu -1.27 2.20 -0.05", "Cu -1.27 -2.19 -0.05", "Cu 1.26 2.20 -0.06", "Cu 1.27 -2.19 -0.05", "Cu 2.54 0.00 -0.05", "Cu -3.78 -2.18 -0.04", "Cu 0.00 4.37 -0.04", "Cu 3.78 -2.18 -0.04"]}}, "as_the_other_functionals_relaxed_it": {"rev-vdW-DF2": {"lattice_longer_by_percent": 1.3, "bond_from_its_Sb_to_Cu_ang": 2.55}, "vdW-DF2": {"lattice_longer_by_percent": 5.4, "bond_from_its_Sb_to_Cu_ang": 2.79}, "RPBE": {"lattice_longer_by_percent": 3.2, "bond_from_its_Sb_to_Cu_ang": 2.63}}, "orbital_levels_from_the_vacuum_eV": {"about": "An empty level within 1.2 eV of the vacuum is left out.", "r²SCAN+rVV10": {"free_adsorbate": {"highest_filled": -6.76}}}, "runs_below": "They are those on the slab with its adsorbate, and any that ran out of memory. The references' had like inputs, and are left out with their warnings. The first steps were stopped after six on purpose, which our DFT code can call a failure.", "run_times": ["relaxations with a learned potential, and not DFT (68 atoms): 19 s on one shared H100.", "search for poses with the learned potential PET-MAD-S 1.6.0 and D3 (68 atoms): 840 s on 16 vCPUs (AMD EPYC).", "r²SCAN+rVV10 first steps from several poses in our DFT code, 4 runs (68 atoms): 263 to 623 s each on 8 vCPUs (AMD EPYC).", "r²SCAN+rVV10 relaxation in our DFT code, 2 runs (68 atoms): 111 to 116 s each on 8 vCPUs (AMD EPYC).", "r²SCAN+rVV10 forces at displaced structures, for vibrations, in our DFT code (68 atoms): 2,025 s on 8 vCPUs (AMD EPYC).", "r²SCAN+rVV10 single point in our DFT code, 5 runs (68 atoms): 472 to 1,185 s each on 8 vCPUs (AMD EPYC, Intel Xeon).", "rev-vdW-DF2 relaxation in our DFT code, 2 runs (68 atoms): 120 to 126 s each on 8 vCPUs (AMD EPYC, Intel Xeon).", "rev-vdW-DF2 single point in our DFT code, 2 runs (68 atoms): 117 to 139 s each on 8 vCPUs (AMD EPYC).", "vdW-DF2 relaxation in our DFT code, 2 runs (68 atoms): 140 to 170 s each on 8 vCPUs (AMD EPYC).", "vdW-DF2 single point in our DFT code, 2 runs (68 atoms): 91 to 125 s each on 16 vCPUs (AMD EPYC).", "RPBE relaxation in our DFT code, 2 runs (68 atoms): 85 to 103 s each on 8 vCPUs (AMD EPYC).", "RPBE single point in our DFT code, 2 runs (68 atoms): 59 to 87 s each on 16 vCPUs (AMD EPYC, Intel Xeon)."]}